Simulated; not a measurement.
{"formula": "Zr2Co3Ga", "space_group": "P6_3/mmc", "property": "relaxed structure and formation energy", "method": {"name": "r²SCAN", "program": "dft", "known_error": "On magnetic metals in our tests, it missed measured formation enthalpies by 0.08 eV per atom and volumes by 2% on average. Its competing phases and elements may have used any of our builds. Put on one zero, their energies agreed within 0.13 meV per atom in nine of ten, but about one magnetic run in fifty ended in another state."}, "notes": ["A learned potential took the relaxation's first steps, and DFT finished it. No distortion of lower symmetry was looked for, except any that an order of spins or orbitals brings, so the crystal may be unstable against one.", "The hull is built from a list of measured and predicted phases of these elements, in the same method. Most of those were relaxed by a learned potential and then loosely by DFT, which in a few left the potential's cell as it was.", "In our tests the cohesive energies of 22 transition metals missed by 0.4 eV per atom on average, and a compound carries its elements' errors in proportion.", "The states at the Fermi level are averaged over about 0.1 eV.", "The formation energy is relative to ω-Zr (lower in r²SCAN than its usual form), ferromagnetic fcc Co (lower in r²SCAN than its usual form) and α-Ga.", "Our list of phases has no other structure of this formula, so none was compared.", "r²SCAN puts the magnetic metals Cr, Fe and Co too low in energy beside many of their compounds, so one that has been made can seem unstable, most of all where that element is among its competing phases. In our tests, the formation energies of CoSb, Co₂P, Zr₂Co, HfCo₂, FeGe, FeSi and Cr₃Si lay about 0.1 to 0.2 eV per atom above measured ones, but those of Pt's alloys with Cr or Fe (CrPt₃, FePt, FePt₃ and Fe₃Pt) lay about as far below.", "r²SCAN can give a metal moments that are too large, or that the real one lacks, and can choose the wrong order."], "structure": {"cell": {"a": 4.969, "c": 8.243}, "sites": [["Zr", "4f", "1/3", "2/3", 0.0708], ["Co", "6h", 0.8263, 0.6526, 0.25], ["Ga", "2a", 0, 0, 0]], "relaxed_in": "r²SCAN", "before_relaxation": {"source": "a calculated one from the Materials Project", "space_group": "P6_3/mmc", "cell": {"a": 5.045, "c": 7.666}, "sites": [["Zr", "4f", "1/3", "2/3", 0.0609], ["Co", "6h", 0.8286, 0.6572, 0.25], ["Ga", "2a", 0, 0, 0]]}}, "values": {"formation_energy_eV_per_atom": -0.351, "energy_above_hull_meV_per_atom": 44, "cohesive_energy_eV_per_atom": 5.08, "band_gap_eV": 0.0, "states_at_fermi_level_per_eV_per_atom": 0.49, "unenhanced_sommerfeld_coefficient_mJ_per_K2_per_mol_of_atoms": 1.15, "density_g_per_cm3": 8.08, "volume_Å3_per_atom": 14.69, "magnetic_order": "antiferromagnetic", "kind_of_order_is_decided_in_this_method": true, "net_moment_μB_per_formula_unit": 0.0, "dimensions_of_bonding": 3, "is_polar": false, "nearest_neighbours_Å": {"Co–Co": 2.38, "Co–Ga": 2.55, "Zr–Co": 2.89}, "neighbours": {"Zr": "9 Co (6 at 2.89 and 3 at 2.98 Å), 3 Ga at 2.93 Å and 4 Zr (1 at 2.95 and 3 at 3.10 Å)", "Co": "4 Co (2 at 2.38 and 2 at 2.59 Å), 2 Ga at 2.55 Å and 6 Zr (4 at 2.89 and 2 at 2.98 Å) [icosahedron]", "Ga": "6 Co at 2.55 Å and 6 Zr at 2.93 Å [icosahedron]"}, "lowest_mixture_of_other_formulas": [{"formula": "Co2ZrGa", "space_group": "Fm-3m", "share_of_atoms": 0.667, "formation_energy_eV_per_atom": -0.434, "structure_is_from": "the Materials Project"}, {"formula": "ZrCo", "space_group": "Pm-3m", "share_of_atoms": 0.333, "formation_energy_eV_per_atom": -0.318, "structure_is_from": "the Materials Project"}], "energy_above_that_mixture_meV_per_atom": 44}, "run_times": {"relaxation_and_ground_state": ["The learned potential PET-OMat, first guess at the structure, which DFT may not use (12 atoms): 8 s on 4 vCPUs (AMD EPYC).", "r²SCAN single point, 8 runs (12 atoms): from 9 s (320 k-points, light settings) to 29 s (384 k-points, spin-polarised, light settings) on 4 vCPUs (AMD EPYC), summing to 2.8 min.", "r²SCAN single point, 23 runs (spin-polarised): from 12 s (12 atoms, 320 k-points, light settings) to 87 s (24 atoms, 160 k-points, light settings) on 16 vCPUs (AMD EPYC), summing to 12 min.", "r²SCAN relaxation, 14 runs (spin-polarised): from 14 s (12 atoms, 320 k-points, 4 steps) to 82 s (12 atoms, 320 k-points, 8 steps) on 16 vCPUs (AMD EPYC), summing to 8.2 min.", "r²SCAN single point (12 atoms, 320 k-points, spin-polarised, light settings): 37 s on 4 vCPUs (AMD EPYC).", "r²SCAN single point with band energies (12 atoms, 800 k-points, bands at 125 k-points, spin-polarised): 37 s on 16 vCPUs (AMD EPYC).", "Together these used 5.7 vCPU-hours."]}}